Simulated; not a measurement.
{"formula": "K2AgPuCl8", "space_group": "P2/m", "property": "effective masses", "method": {"name": "r²SCAN+rVV10 without spin–orbit coupling or phonons, as the bare bands' conductivity masses, averaged over each edge's carriers at 300 K", "program": "The DFT code and BoltzTraP2 26.3.1"}, "notes": ["A carrier's mass is the harmonic mean over directions.", "The distance to the next band is the least at one k-point, among the states within 0.1 eV of the edge.", "A density-of-states mass is that of one band with both spins which would hold as many carriers.", "The moments are held in their order, which a real crystal may have lost at 300 K. Another order, even of nearly the same energy, can halve or double a heavy mass.", "Values are capped at 50 mₑ. A heavier mass is only rough, and the interpolation's noise can make it far too light.", "In reality an actinide's 5f bands are much changed by spin–orbit coupling and by correlation, which are left out, so the figures for any edge that is made of them are only a rough guide.", "Coordinates of k are in the reciprocal axes of the conventional cell.", "The remaining notes are on the crystal's structure and ground state.", "A partly filled 5f shell has several states in r²SCAN, and a calculation can end in one that is up to 0.1 eV per atom above the lowest, with another gap and another ranking of the magnetic orders.", "r²SCAN puts the filled 5f levels of plutonium too high and the empty ones too low, so the real gap may be much wider than r²SCAN's, as it was by 1.5 to 2 eV in our tests of three dioxides.", "With spin–orbit coupling a gap in r²SCAN+rVV10 is usually too narrow, so it needn't be nearer the real one than the gap without.", "r²SCAN+rVV10 can choose the wrong magnetic order, or give one to a crystal that really has none."], "caution": "Some of these results are doubtful; see the notes after them.", "values": {"electron_mass_mₑ": 1.6, "electron_masses_by_direction_mₑ": {"along b": 0.56, "at 18° from [101]": 13, "at 16° from [10−1]": "over 50"}, "electron_density_of_states_mass_mₑ": 2.7, "effective_density_of_conduction_states_at_300_K_per_cm3": 1.1e+20, "conduction_bottom_at": "Γ", "distance_to_the_next_conduction_band_of_its_spin_eV": 0.44, "distance_to_the_conduction_bottom_of_the_other_spin_eV": 1.61, "hole_mass_mₑ": 4.0, "hole_masses_by_direction_mₑ": {"along b": 1.5, "at 9° from [101]": 16, "at 7° from [10−1]": "over 50"}, "hole_density_of_states_mass_mₑ": 4.8, "effective_density_of_valence_states_at_300_K_per_cm3": 2.7e+20, "valence_top_at": "zone-boundary point k = (0.5, 0.5, 0)", "distance_to_the_next_valence_band_of_its_spin_eV": 0.19, "distance_to_the_valence_top_of_the_other_spin_eV": 0.16}, "structure": {"cell": {"a": 6.464, "b": 8.332, "c": 6.687, "beta": 93.26}, "sites": [["K", "2i", 0, 0.2378, 0], ["Ag", "1g", 0.5, 0, 0.5], ["Pu", "1h", 0.5, 0.5, 0.5], ["Cl", "2m", 0.3056, 0, 0.1889], ["Cl", "2n", 0.2891, 0.5, 0.1606], ["Cl", "4o", 0.2685, 0.2658, 0.622]], "relaxed_in": "r²SCAN+rVV10", "starting_structure": "a calculated one from the Alexandria database"}, "ground_state": {"method": "r²SCAN+rVV10", "program": "dft", "energy_above_hull_meV_per_atom": 85, "magnetic_order": "ferrimagnetic", "kind_of_order_is_decided_in_this_method": false}, "notes_on_the_results": {"notes": ["Electrons, whose edge lies at Γ: 0.56 mₑ along b, 12.7 at 18° from [101] and 58 at 16° from [10−1], with a harmonic mean of 1.61. Their density-of-states mass, that of one band with both spins which would hold as many carriers as all their valleys do, is 2.74 mₑ. At the edge's own wavevector, the next band of its spin lies 0.58 eV higher. Among the states within 0.1 eV of the edge, that vertical distance falls to about 0.44 eV. The other spin's edge lies about 1.61 eV higher.", "Holes, whose edge lies at the zone-boundary point k = (0.5, 0.5, 0): 1.49 mₑ along b, 15.5 at 9° from [101] and 56 at 7° from [10−1], with a harmonic mean of 3.98. Their density-of-states mass, that of one band with both spins which would hold as many carriers as all their valleys do, is 4.85 mₑ. At the edge's own wavevector, the next band of its spin lies 0.62 eV lower. Among the states within 0.1 eV of the edge, that vertical distance falls to about 0.19 eV. The other spin's edge lies about 0.16 eV lower.", "HSE06 puts the valence top at zone-boundary point k = (0, 0.5, 0.5), so the holes' masses may differ from these.", "The gap of these bands, 0.40 eV, is well under HSE06's, 1.37, so their edges may be other states than the real ones, or have other shapes.", "The remaining notes are on the crystal's structure and ground state.", "The ground state's moments on plutonium are the spins alone, without the orbital moments that spin–orbit coupling brings. The real moments on plutonium, and their order, may be quite different, or they may vanish.", "The magnetic order is undecided, since the lowest states are too close to rank with confidence."], "on_the_method": {"known_error": "We have no test on magnets or on bands as narrow as its holes', whose masses depend strongly on the functional, and whose real carriers often hop as small polarons."}}, "run_times": {"this_property": ["r²SCAN+rVV10 single point with band energies, 5 runs (12 atoms, 120 k-points, spin-polarised): from 83 s (bands at 52 k-points) to 3.2 min (bands at 320 k-points) on 16 vCPUs (Intel Xeon), summing to 12 min.", "BoltzTraP2, band interpolation and Boltzmann transport (12 atoms, 8 bands, 550 irreducible k-points): 8 s on 4 vCPUs (AMD EPYC).", "Together these used 3.1 vCPU-hours."]}}